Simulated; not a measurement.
{"formula": "Mo2NiB2", "space_group": "Immm", "property": "phonon-limited electrical resistivity", "method": {"name": "Harmonic phonons and their coupling to the electrons by linear response in r²SCAN, without spin–orbit coupling, and then the Boltzmann equation, whose result our own script scales to the converged plasma energy", "program": "dft", "known_error": "In our tests it gave 0.35 to 1.6 times the measured resistivities of 37 compounds, and typically 0.85 times."}, "notes": ["The mesh of phonons stands for a supercell 11 Å wide. The electrons' smearing of 0.4 eV, with which the phonons were calculated, can hide a weak charge-density wave. For the sums over the Fermi surface, the phonons and their coupling were interpolated onto a much denser mesh.", "The resistivity that is given without an axis is the inverse of the conductivity's mean over directions, the mean free path is a mean too, and the plasma energy a root mean square.", "In our tests on 20 superconductors, λ in r²SCAN was typically 1.5 times the value inferred from experiment."], "caution": "Some of these results are doubtful; see the notes after them.", "structure": {"cell": {"a": 3.178, "b": 4.54, "c": 7.079}, "sites": [["Mo", "4i", 0, 0, 0.3004], ["Ni", "2b", 0, 0.5, 0.5], ["B", "4g", 0, 0.297, 0]], "relaxed_in": "r²SCAN", "starting_structure": "a measured one from the Crystallography Open Database"}, "values": {"resistivity_300K_microohm_cm": 24, "resistivity_by_axis_300K_microohm_cm": {"a": 25, "b": 22, "c": 25}, "resistivity_rise_300K_percent_per_K": 0.43, "resistivity_77K_microohm_cm": 2.0, "resistivity_of_8nm_wire_along_best_of_three_axes_300K_microohm_cm": 38, "current_weighted_mean_free_path_300K_nm": 7.9, "drude_lifetime_300K_fs": 18, "electronic_thermal_conductivity_by_wiedemann_franz_300K_W_per_m_K": 31, "plasma_energy_eV": 3.4, "plasma_energy_by_axis_eV": {"a": 3.2, "b": 3.5, "c": 3.3}, "root_mean_square_fermi_speed_1e6_m_per_s": 0.37, "states_of_both_spins_at_fermi_level_per_eV_per_atom": 0.32, "electron_phonon_coupling_lambda": 0.25, "transport_electron_phonon_coupling": 0.26, "phonon_energy_below_which_half_of_the_transport_coupling_lies_meV": 27, "phonon_energy_below_which_half_of_the_resistivity_at_77K_lies_meV": 24}, "measured": ["Measured: resistivity 41.5 μΩ cm."], "ground_state": {"method": "r²SCAN", "program": "dft", "energy_above_hull_meV_per_atom": 0, "magnetic_order": "none"}, "notes_on_the_results": {"notes": ["The density of states is averaged over much less than 0.1 eV, and a mean over that range differs from it.", "In μΩ cm, the resistivity is 1207 times the transport coupling, λ_tr, over the square of the plasma energy in eV, times 0.85 for how fully 300 K excites the phonons, and times 0.99 for the rest: the current favours the states that scatter least, and the bands change within kT of the Fermi level. The rise with temperature and the value at 77 K are by Ziman's formula, which at 77 K lay 10 to 80% above the full Boltzmann equation in our tests.", "The wire is a square one along b, the best of three directions at right angles, whose walls scatter every electron diffusely. Wires in other directions may differ: in our two tests on cubic metals, they gave up to 7% more in NiAl, and about twice as much in ReO₃.", "The mean free path isn't scaled to the converged plasma energy, and its convergence with the mesh for the Fermi surface wasn't checked. With an eighth of the points on the mesh for the Fermi surface, the resistivity comes out within 1%, and the wire's differs by 1%. The full mesh's density of states is within 3% of the converged one. The phonons' own mesh wasn't refined."]}, "run_times": {"this_property": ["r²SCAN single point, 2 runs (5 atoms): 5 s (192 k-points) and 11 s (1,728 k-points) on 4 vCPUs (AMD EPYC).", "r²SCAN relaxation (5 atoms, 768 k-points, 5 steps): 11 s on 4 vCPUs (AMD EPYC).", "r²SCAN DFPT electron–phonon coupling with its ground state, Boltzmann resistivity and Eliashberg equations (5 atoms, 864 k-points, 32-point q-mesh, 16,384-point fine k- and q-mesh): 18 min on 60 vCPUs (Intel Xeon).", "Together these used 18 vCPU-hours."]}}